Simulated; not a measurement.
{"formula": "LaB6", "space_group": "Pm-3m", "property": "relaxed structure and ground state", "method": {"name": "r²SCAN", "program": "dft", "in_general": "The crystal is relaxed with density functional theory in a plane-wave PAW code, using r²SCAN, a meta-GGA functional, with spin. DFT starts from a learned potential's guess (PET-MAD or PET-OMat) where that lies near the starting structure, and from the starting structure too where the guess goes far. A few collinear magnetic orders are tried wherever a moment survives, and the relaxation keeps the starting symmetry unless such an order lowers it. All this is at 0 K, for perfectly ordered crystals, without zero-point energy, spin–orbit coupling, a Hubbard U or long-range dispersion forces."}, "structure": {"cell": {"a": 4.153}, "sites": [["La", "1a", 0, 0, 0], ["B", "6f", 0.2, 0.5, 0.5]], "relaxed_in": "r²SCAN", "starting_structure": "a measured one from the Crystallography Open Database", "before_relaxation": {"space_group": "Pm-3m", "cell": {"a": 4.157}, "sites": [["La", "1a", 0, 0, 0], ["B", "6f", 0.1985, 0.5, 0.5]]}}, "values": {"volume_Å3_per_atom": 10.23, "density_g_per_cm3": 4.72, "formation_energy_eV_per_atom": -0.628, "cohesive_energy_eV_per_atom": 6.5, "band_gap_eV": 0.0, "magnetic_order": "none"}, "measured": ["Measured at an unlisted temperature: a = 4.157 Å (source paper unknown; COD 2104747). The relaxed volume is 0.3% smaller. In the measured cell, the relaxed fractional coordinates put every atom within 0.01 Å of its measured place."], "notes_on_the_results": {"notes": ["Relaxed LaB₆: space group Pm-3m, 7 atoms in the primitive cell, 10.23 Å³ per atom, 4.72 g/cm³", "Neighbours: La has 24 B at 3.05 Å. B has 5 B (1 at 1.66 and 4 at 1.76 Å) and 4 La at 3.05 Å.", "Formation energy: −0.628 eV per atom, from double hcp La (space group P6_3/mmc) and α-rhombohedral B (space group R-3m).", "Magnetism: no moments survive from a start with parallel spins.", "Band gap (r²SCAN): none, so it is a metal. The density of states at the Fermi level, averaged over about 0.1 eV, is 0.11 per eV per atom."]}, "run_times": {"this_calculation": ["r²SCAN single point, 4 runs (7 atoms): from 1 s (500 k-points, light settings) to 4 s (128 k-points, spin-polarised) on 4 vCPUs (AMD EPYC), summing to 10 s.", "r²SCAN relaxation (7 atoms, 500 k-points, 5 steps): 7 s on 4 vCPUs (AMD EPYC).", "r²SCAN single point with band energies (7 atoms, 686 k-points, bands at 118 k-points): 3 s on 4 vCPUs (AMD EPYC).", "Together these used 80 vCPU-seconds."]}}